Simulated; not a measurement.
{"formula": "Sc2Pt3Sn", "space_group": "P-3m1", "property": "Bader charges", "method": {"name": "r²SCAN, with Bader's analysis of the density", "program": "our DFT code", "known_error": "In our tests on over 100 crystals, our DFT code's and VASP's mean charges of an element differed by 0.01 e in the median, and by about 0.3 e at most, in perchlorates, where our DFT code's match a calculation with all the electrons."}, "notes": ["Sites are numbered by element in the order of the structure's list, and are given only where an element's atoms differ by 0.05 e or more.", "A Bader charge is not an oxidation state: in a salt it's usually smaller, and in an alloy it also counts how the atoms share the space.", "Our own script averages the atoms' charges, and gives any maximum of the density on a bond between two like atoms of a non-metal or metalloid to those atoms.", "Electrons between the atoms, as in an electride, count as an atom's unless the density has a maximum there.", "The values leave out spin–orbit coupling."], "values": {"mean_charges_e": {"Sc": 1.69, "Pt": -1.33, "Sn": 0.62}, "charges_of_unlike_sites_e": {"Pt1": -1.42, "Pt2": -1.19, "Pt3": -1.39}, "mean_basin_volumes_Å3": {"Sc": 9.9, "Pt": 23.2, "Sn": 17.5}}, "structure": {"cell": {"a": 4.625, "c": 11.538}, "sites": [["Sc", "1a", 0, 0, 0], ["Sc", "1b", 0, 0, 0.5], ["Sc", "2d", "1/3", "2/3", 0.1713], ["Pt", "2c", 0, 0, 0.2418], ["Pt", "2d", "1/3", "2/3", 0.4286], ["Pt", "2d", "1/3", "2/3", 0.9302], ["Sn", "2d", "1/3", "2/3", 0.6699]], "relaxed_in": "r²SCAN", "starting_structure": "a calculated one from the Alexandria database"}, "ground_state": {"method": "r²SCAN", "program": "our DFT code", "energy_above_hull_meV_per_atom": 91, "magnetic_order": "none"}, "run_times": {"this_property": ["Our DFT code, r²SCAN single point with Bader charges (12 atoms, 540 k-points): 60 s on 4 vCPUs (Intel Xeon)."]}}